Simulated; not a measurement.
{"what": "Modifying a surface, as before an etch: O replaced by 2 Cl, on a rearranged form of bare β-Ga₂O₃(010)", "coverage": "1 exchange in the cell, which is 0.7 per nm², or 1/2 for each (1×1) cell of the unreconstructed face", "series": "The coverage changes, through 1, 4, 7 and 10 in the cell.", "method": "Plane-wave PAW DFT in our DFT code, with a smooth cutoff centred on 570 eV, a Γ-centred 2×2 mesh, a dipole correction, and Gaussian smearing of 0.02 eV, extrapolated to zero. Slabs and gases were relaxed in r²SCAN+rVV10. RPBE, rev-vdW-DF2 and HSE06 are single points on the r²SCAN+rVV10 structures and lattice, and of those only rev-vdW-DF2 has dispersion. The cell keeps the untreated lattice, so a modified layer can be strained. Energies have no zero-point, thermal or spin–orbit terms, and none is a barrier. Each slab's energy had a search for lower electronic states, spin-polarised ones included (a lighter one in HSE06). Each gas is the lowest of a few shapes, in each functional's own lowest spin, which needn't be the measured ground state.", "starting_surface": "Ga₄₈O₇₂, over 137.4 Å². The slab was cut from the bulk crystal, with 6 planes, of which the lowest 2 are held. Its back is bare and relaxed. All that, and any count in its name, describes the surface as it was first made. A further search with nothing added, on learned potentials and then in DFT, found a rearranged form, which is the start here. Its energy against the first, in eV a cell, is -1.19 in r²SCAN+rVV10, -2.11 in RPBE and -1.30 in rev-vdW-DF2. Back bonds broken: 10 Ga–O. New ones: 14 Ga–O. Atoms other than H, N, O, S and halogens that lie over 1.2 Å from the first places that they best match: 4 Ga (up to 4.7 Å). Its top, from which heights count, lies 1.4 Å above the first form's. A real surface needn't have this form.", "search": "Basin hopping with short anneals, on the learned potentials PET-MAD-XS and PET-MAD-S (1.6), which have no spin, tried 5,384 structures, with the added atoms on the surface, in its bonds and beneath it. The lowest from a search that began on the surface as it was first made was a start and a candidate too. The lowest structures with other added elements were also tried here, first on a learned potential. The surface's own atoms could move, but none was added or lost beyond the exchange, which fixes only the net composition. A structure didn't count if a molecule had come off, if two like added atoms had bonded, if one lay among the held atoms, or if it stood over 6 Å above the starting top. DFT calculated 17 of them and relaxed 7, with PET-MAD-S choosing the optimiser's steps. The lowest in this cell needn't be the real surface's form, nor one that it can reach.", "known_errors": "This surface's values haven't been checked against measurements. On elemental metals, r²SCAN+rVV10 overbound 14 measured adatoms by a mean 12% of their bonds (0.41 eV), and RPBE erred by 5%. Against nine measured enthalpies of reactions among main-group gases, the bare electronic energies were off by a mean 2% (0.16 eV) in r²SCAN+rVV10, 8% in RPBE, 5% in rev-vdW-DF2 and 2% in HSE06. Against four of tungsten's fluorides, which also lack spin–orbit coupling, r²SCAN+rVV10 overbound by a mean 7% (0.9 eV). Removal energies haven't been checked against measurements, and aren't etch rates. They can jump by several eV between coverages, with how well the hole heals. Of about 1,600 whose remaining atoms another calculation also reached, a fifth were over 10% lower with the rest in its lowest known form. RPBE's removal energies can be far below the others'. In one test each on Si, TiN and HfO₂, relaxing the slabs in RPBE at its own volume raised them by 1, 5 and 19% (up to 0.65 eV), which closed under a fifth of that difference. A second search, twice as hard and from another seed, ended over 0.05 eV a cell above or below the first in 3 of 78 plain overlayers, and in 33 of 76 rebuilt layers. Those 33 differed by a median 3% of the mean reaction energy (0.04 eV), and four by over 10%. On the same structures and one k-point, VASP differed from our DFT code by a mean 0.7% in both 173 reaction energies (0.01 eV) and 100 removal energies (0.03 eV). Lower structures can still have been missed. A rebuilt layer's shift of levels depends on the structure that its search ended in, which all the methods share. In 76 such layers a second search moved it by a mean 22% (0.24 eV) in r²SCAN+rVV10, and by up to 2 eV, with a change of sign. It moved 78 plain overlayers' shifts by a mean 4%, and seven of those by 0.05 to 0.5 eV.", "lowest_structure_in_r²SCAN+rVV10": "Back bonds broken in the cell, besides those of the atoms that were exchanged: 5. Added atoms that lie beneath a neighbour: 0. Atoms other than H, N, O, S and halogens that lie over 1.2 Å from the starting places that they best match: 1 Ga (up to 1.3 Å). New bonds among the surface's own atoms: 2 Ga–O.", "reaction_energies_eV (negative is downhill)": [{"reaction": "O(surface) + 2 HCl(g) → 2 Cl(surface) + H₂O(g)", "mean_from_the_starting_surface": {"r²SCAN+rVV10": -3.03, "RPBE": -2.05, "rev-vdW-DF2": -2.58, "HSE06": -2.78}, "methods_on_its_sign": "they agree"}, {"reaction": "O(surface) + Cl₂(g) → 2 Cl(surface) + 1/2 O₂(g)", "mean_from_the_starting_surface": {"r²SCAN+rVV10": -2.46, "RPBE": -1.5, "rev-vdW-DF2": -1.87, "HSE06": -2.12}, "methods_on_its_sign": "they agree"}], "the_modified_layer": {"about": "All in r²SCAN+rVV10, as means over each group. For the surface's own atoms, two numbers are the values before and after the modification. Bonds are judged by distance. A back bond joins two of the starting surface's atoms, other than H and terminal groups, and counts as broken once it's 25% longer or another atom has gone into it. ICOHP (more negative for a stronger covalent bond, and not a bond energy) and the bond order ICOBI come from our DFT code's own, still provisional projection, and compare only between bonds of the same elements. Bader's charges are left out where their basins are in doubt. Löwdin's depend on the projection, and show only trends.", "added_atoms": [{"atoms": "2 Cl, bonded to 2 Ga", "height_over_those_Å": 1.54, "Bader_charge_e": -0.58, "Löwdin_charge_e": -0.14, "Cl–Ga": {"length_Å": 2.377, "range_Å": [2.27, 2.51], "ICOHP_eV": -4.32, "ICOBI": 0.56}}], "lowest_and_highest_added_atom_over_the_starting_top_Å": [0.48, 0.59], "mean_distance_to_the_nearest_like_added_atom_Å": {"Cl": 6.3}, "the_surface's_atoms": [{"atoms": "4 Ga, bonded to 1 Cl of the added atoms", "rise_Å": -0.1, "Bader_charge_e": [1.92, 1.9], "change_of_Löwdin_charge_e": -0.09, "back_bonds_an_atom": {"before": 4.5, "kept": 3.5, "broken": 0.5, "lost_in_the_exchange": 0.5}, "kept_back_bonds": {"to": "O", "length_Å": [1.964, 1.893], "ICOHP_eV": [-4.53, -5.42], "ICOBI": [0.491, 0.592]}}], "broken_back_bonds_in_the_cell": 5}, "levels_eV": {"about": "The edges are the highest filled and lowest empty levels on the mesh, from the vacuum over the top face. The whole slab's are often states of its untreated back, so the upper half's take only levels with a third or more of their weight above about the starting slab's middle, and can jump by 1 eV or more as a level crosses that share. They are a thin slab's, which may be surface states, and aren't the bulk's ionisation energy or electron affinity.", "edges": {"r²SCAN+rVV10": {"before": {"whole_slab": [-7.34, -5.38], "upper_half": [-7.34, -4.66]}, "after": {"whole_slab": [-6.72, -4.67], "upper_half": [-6.83, -4.67]}}, "HSE06": {"before": {"whole_slab": [-8.12, -5.04], "upper_half": [-8.12, -4.31]}, "after": {"whole_slab": [-7.53, -4.3], "upper_half": [-7.62, -4.3]}}}, "rise_of_the_vacuum_level_over_the_held_atoms'_potential": {"r²SCAN+rVV10": -0.77, "RPBE": -0.71, "rev-vdW-DF2": -0.73, "HSE06": -0.79}}, "other_structures": {"others_that_r²SCAN+rVV10_relaxed_to_within_0.01_to_0.2_eV_a_cell": 1, "some_with_other_sites_or_bonds (which needn't be the next lowest)": [{"r²SCAN+rVV10_energy_above_this_one_eV_a_cell": 0.25, "added_atoms": "2 Cl bonded to 1 Ga. Broken bonds of the surface's own: 11. New ones: 8."}, {"r²SCAN+rVV10_energy_above_this_one_eV_a_cell": 0.3, "added_atoms": "1 Cl bonded to 1 Ga; 1 Cl bonded to 2 Ga. Broken bonds of the surface's own: 0."}]}, "structure": {"about": "Relaxed in r²SCAN+rVV10, in Cartesian Å, and without its 80 deepest atoms.", "cell": [[11.595, 0.0, 0.0], [-2.913, 11.854, 0.0], [0.0, 0.0, 27.0]], "added": ["Cl 5.07 7.92 11.74", "Cl 9.95 3.94 11.63"], "others": ["O 4.03 4.11 11.24", "O -1.11 7.79 11.12", "Ga -1.38 6.04 10.82", "Ga 4.19 5.79 10.74", "O 2.78 6.62 10.04", "Ga 4.05 2.94 9.86", "O 5.48 1.88 9.77", "O 8.72 5.69 9.73", "O 2.59 1.72 9.68", "O 5.72 6.13 9.67", "O 8.37 1.86 9.65", "O 0.03 5.99 9.63", "O 0.43 10.00 9.63", "O 6.19 10.08 9.61", "Ga -0.12 8.08 9.60", "Ga 5.72 8.11 9.57", "Ga 8.80 3.71 9.47", "Ga 0.03 11.79 9.34", "Ga 8.72 0.07 9.29", "Ga 6.71 1.86 8.47", "O 7.26 8.07 8.40", "Ga 2.89 7.08 8.34", "Ga 8.72 6.91 8.33", "Ga 5.83 4.96 8.27", "O 7.30 3.81 8.25", "Ga 0.06 4.85 8.24", "O 4.26 4.00 8.22", "O 4.31 11.84 8.20", "O -1.46 11.84 8.19", "O 1.28 8.05 8.17", "O 10.17 0.04 8.13", "O -1.37 7.96 8.13", "O 4.49 8.07 8.12", "O 10.07 3.85 8.11", "O 1.54 3.81 8.10", "Ga 1.49 1.93 8.07", "Ga 7.30 9.98 8.05", "O 1.38 11.80 8.05", "Ga 1.45 9.93 7.98"]}, "run_times": ["r²SCAN+rVV10 relaxation of the starting surface in our DFT code, with other functionals' single points, 2 runs (120 atoms): 892 to 924 s each on 16 vCPUs (AMD EPYC, Intel Xeon 6975P-C).", "r²SCAN+rVV10 relaxations of a gas in our DFT code, with other functionals' single points, 4 runs (2 to 3 atoms): 93 to 800 s each on 8 vCPUs (AMD EPYC).", "relaxations with the treatment undone, on the learned potential PET-MAD-S (1.6): 109 s on 16 vCPUs (AMD EPYC).", "HSE06 single points in our DFT code, from r²SCAN+rVV10's states, 2 runs (120 to 121 atoms): 2,477 to 2,570 s each on 32 vCPUs (Intel Xeon).", "basin hopping on the learned potentials PET-MAD-XS and PET-MAD-S (1.6), 2 runs (121 atoms): 1,588 to 1,719 s each on 16 vCPUs (AMD EPYC).", "r²SCAN+rVV10 relaxations of a coverage's candidates in our DFT code, with other functionals' single points (121 atoms): 4,436 s on 16 vCPUs (AMD EPYC 9755).", "relaxations with a learned potential, and not DFT (121 atoms): 1 s on one shared H100.", "a look for atoms to remove, on the learned potential PET-MAD-S (1.6): 2 s on 16 vCPUs (AMD EPYC)."]}